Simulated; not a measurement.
{"formula": "CsKMgCl4", "space_group": "P2_1/m", "property": "relaxed structure and formation energy", "method": {"name": "r²SCAN+rVV10", "program": "dft"}, "notes": ["A learned potential took the relaxation's first steps, and DFT finished it. No distortion of lower symmetry was looked for, except any that an order of spins or orbitals brings, so the crystal may be unstable against one.", "The hull is built from a list of measured and predicted phases of these elements, in the same method. Most of those were relaxed by a learned potential and then loosely by DFT, which in a few left the potential's cell as it was.", "A label such as Cl1 counts that element's sites, in the structure's order.", "The formation energy is relative to bcc Cs, bcc K, hcp Mg and Cl₂ molecules.", "Our list of phases has no other structure of this formula, so none was compared.", "The gap of a halide in r²SCAN+rVV10 is typically 25 to 35% too narrow, by our tests."], "caution": "Some of these results are doubtful; see the notes after them.", "structure": {"cell": {"a": 6.472, "b": 7.179, "c": 9.982, "beta": 113.12}, "sites": [["Cs", "2e", 0.142, 0.25, 0.4035], ["K", "2e", 0.3142, 0.25, 0.9777], ["Mg", "2e", 0.6751, 0.25, 0.786], ["Cl", "2e", 0.9108, 0.25, 0.6641], ["Cl", "2e", 0.8689, 0.25, 0.0382], ["Cl", "4f", 0.5545, 0.4906, 0.2656]], "relaxed_in": "r²SCAN+rVV10", "before_relaxation": {"source": "a calculated one from the Alexandria database", "space_group": "P2_1/m", "cell": {"a": 7.475, "b": 7.369, "c": 9.446, "beta": 108.23}, "sites": [["Cs", "2e", 0.2205, 0.25, 0.4333], ["K", "2e", 0.2834, 0.25, 0.9474], ["Mg", "2e", 0.7322, 0.25, 0.8161], ["Cl", "2e", 0.9158, 0.25, 0.6547], ["Cl", "2e", 0.9254, 0.25, 0.0639], ["Cl", "4f", 0.4806, 0.5051, 0.2319]]}}, "values": {"formation_energy_eV_per_atom": -2.278, "energy_above_hull_meV_per_atom": 55, "cohesive_energy_eV_per_atom": 3.53, "band_gap_eV": 5.68, "gap_is_direct": false, "least_direct_gap_eV": 5.71, "density_g_per_cm3": 2.63, "volume_Å3_per_atom": 30.47, "magnetic_order": "none", "dimensions_of_bonding": 3, "is_polar": false, "nearest_neighbours_Å": {"Mg–Cl": 2.29, "K–Cl": 3.17, "Cs–Cl": 3.37}, "neighbours": {"Cs": "10 Cl at 3.37 to 3.90 Å [1 more Cl at 4.62 Å]", "K": "9 Cl at 3.17 to 3.76 Å and 1 Mg at 3.55 Å", "Mg": "4 Cl (1 at 2.29, 2 at 2.31 and 1 at 2.33 Å) [MgCl₄ tetrahedron, angles 105 to 113°]", "Cl1": "1 Mg at 2.29 Å, 1 K at 3.19 Å and 3 Cs (1 at 3.47 and 2 at 3.64 Å)", "Cl2": "1 Mg at 2.33 Å, 4 K (1 at 3.17, 1 at 3.40 and 2 at 3.76 Å) and 1 Cs at 3.37 Å", "Cl3": "1 Mg at 2.31 Å, 2 K at 3.19 and 3.42 Å and 3 Cs (1 at 3.63, 1 at 3.86 and 1 at 3.90 Å)"}, "lowest_mixture_of_other_formulas": [{"formula": "CsMgCl3", "space_group": "P6_3/mmc", "share_of_atoms": 0.714, "formation_energy_eV_per_atom": -2.352, "structure_is_from": "the Materials Project"}, {"formula": "KCl", "space_group": "Fm-3m", "share_of_atoms": 0.286, "formation_energy_eV_per_atom": -2.288, "structure_is_from": "the Materials Project"}], "energy_above_that_mixture_meV_per_atom": 55}, "notes_on_the_results": {"notes": ["The crystal's relaxation moved far from the starting structure.", "No moments survive from a start with parallel spins.", "The band gap is indirect, from the zone-boundary point k = (0.5, 0, −0.5) to Γ. The least direct gap lies at Γ. Here k is in the reciprocal axes of the conventional cell."], "on_the_method": {"known_error": "On compounds with a large volume per atom in our tests, it missed measured formation enthalpies by 0.06 eV per atom and volumes by 1.7% on average. Its competing phases and elements may have used any of our builds. Put on one zero, their energies agreed within 0.13 meV per atom in nine of ten, but about one magnetic run in fifty ended in another state."}}, "run_times": {"relaxation_and_ground_state": ["The learned potential PET-MAD, first guess at the structure, which DFT may not use (14 atoms): 12 s on 4 vCPUs (AMD EPYC).", "r²SCAN+rVV10 single point (14 atoms, 24 k-points, spin-polarised): 26 s on 4 vCPUs (Intel Xeon).", "r²SCAN+rVV10 single point (14 atoms, 90 k-points): 7 s on 16 vCPUs (Intel Xeon).", "r²SCAN+rVV10 relaxation, 2 runs (14 atoms, 24 k-points): 6 s (2 steps) and 27 s (9 steps) on 16 vCPUs (Intel Xeon).", "r²SCAN+rVV10 single point with band energies (14 atoms, 24 k-points, bands at 71 k-points): 11 s on 16 vCPUs (Intel Xeon).", "r²SCAN+rVV10 single point with band energies (14 atoms, 24 k-points, bands at 10 k-points): 16 s on 4 vCPUs (Intel Xeon).", "Together these used 17 vCPU-minutes."]}}